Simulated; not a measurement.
{"material": "amorphous SiO₂/largely crystalline HfO₂ with an oxide layer of 75% Al and 25% Y", "family": "dipole layers between amorphous silica and largely crystalline hafnia", "design": {"dopant": "Al", "codopant": "Y", "share": 25}, "added_cations_1e14_per_cm2": {"Al": 5.44, "Y": 1.81}, "method": "Learned potentials made this structure. NEP89 quenched the two films, and PET-MAD relaxed them, and then, with every mass set to 25 u, melted the middle of the stack at 5000 K, held it at 3200 K for 4.5 ps, cooled it to 1400 K in 9 ps and then to 100 K, and relaxed it. r²SCAN at 500 eV (PAW, Γ point, dipole correction) then relaxed it for up to 12 steps, towards 0.12 eV/Å. Atoms tagged 0 stayed where the potentials put them, and those tagged 2 moved as one body. The undoped stacks' and crystalline oxides' values were calculated beforehand in the DFT code, with the same PAW files. A threshold shift is the vacuum step of a blank, which is the same stack with a layer of HfO₂, less this stack's.", "check_against_measurements": "This method missed its check: for six elements, differences between mean shifts were 0.32 V off, where 0.25 was allowed and predicting no change gives 0.44. That supports a large change's direction, and not its size. The other quantities are unchecked. Measured with Al alone, in other stacks: +40 mV for each 10¹⁴/cm² (Suarez-Segovia et al., IEEE Electron Device Letters), and +0.12 V for 0.56 nm of its oxide (Zheng et al., IEEE Transactions on Electron Devices, 2022). Measured with Y alone, in other stacks: −0.14 V for 0.1 nm of its oxide, and −0.22 V for 0.7 nm (Zheng et al., IEEE Transactions on Electron Devices, 2022).", "limits": "There is no silicon channel, gate metal or fixed charge, and the layer was put at the interface by hand. The potentials have no explicit long-range electrostatics. PET-MAD's energies favour large dipoles more than r²SCAN's do, so it probably exaggerates differences between layers. The slab's free faces can set its gap. The melt's height is fixed by an assumed volume for each oxide, which the added thickness mostly repeats.", "note": "This is one small glass. Its step scatters from glass to glass by 0.6 to 1.2 V, depending on the layer, so only the mean of many is a prediction. A state's shares are as the DFT code divides it among the atoms, and another division would give other shares.", "zero_of_the_shifts": "The blank only adds HfO₂ to HfO₂, which should shift nothing, yet its vacuum step lies 0.26 ± 0.05 V from that of the stack with no layer, for an unknown cause. So the zero of these shifts is unsure by about that much, and those from the blank were mostly more negative than the measured ones. This layer's mean shift is negative from the blank and positive from the stack with no layer, so the calculation doesn't show which way it moves a threshold.", "threshold_shift_of_all_cells_V": {"mean": -0.074, "standard_error": 0.081, "cells": 128, "mean_from_the_stack_with_no_layer": 0.19}, "r2SCAN": {"vacuum_step_hafnia_less_silica_eV": -1.504, "slab_gap_eV": 4.239, "highest_filled_state_shares": {"O": 0.95, "Si": 0.01, "Hf": 0.04, "Al": 0.01, "Y": 0.0}, "lowest_empty_state_shares": {"O": 0.41, "Si": 0.0, "Hf": 0.57, "Al": 0.01, "Y": 0.02}, "threshold_shift_V": -0.118, "largest_force_left_eV_per_angstrom": 0.098, "dopants": {"Al": {"effective_coordination_number": 4.11, "oxygen_bond_angstrom": 1.79, "share_of_its_oxygens_on_Si": 0.48, "share_of_its_oxygens_on_Hf": 0.62}, "Y": {"effective_coordination_number": 4.91, "oxygen_bond_angstrom": 2.305, "share_of_its_oxygens_on_Si": 0.33, "share_of_its_oxygens_on_Hf": 0.78}}, "Si_O_Si_bridges": 40, "oxygens_on_one_Si": 16, "O_O_bonds": 0}, "structure_from_the_learned_potentials": {"cell_angstrom": [10.5, 10.5, 28.0], "elements": "O Si O Si O O O Si Si Si Si O O O O O O O Si O O O O O O O O Si Si O O O Si Si Si Si O O O O O Si O Si Si O O Si O O O Si Si Si O O Si O O O O O O O O O O Si Si O O Si O O O O Hf O Hf O Hf O O O O O O O Hf O O O O Hf O Hf Hf Hf Hf Hf O O O O O O O O Hf Hf O O O O O O O O Hf Hf O O Hf O Hf O O Hf O Hf O Hf O O Hf O Hf O Hf Hf O Hf O O O O O Al O O O O Al Al Al O Al Y Al O O O O Y", "tags": "11100011011101111000110011011101001011001111000111100000000100000100000112211211111112122112122122112222121111211122211212222222211211212212112211111111111111111111", "positions_angstrom": [[0.929, 5.36, 14.378], [3.724, 9.957, 17.221], [6.113, 2.419, 9.521], [8.991, 2.382, 6.178], [5.299, 9.043, 7.078], [9.316, 6.219, 5.092], [6.089, 0.791, 13.977], [8.491, 2.113, 11.448], [4.609, 7.704, 7.66], [2.705, 3.025, 10.912], [5.6, 2.277, 11.066], [1.706, 9.814, 9.499], [9.418, 9.768, 7.44], [2.156, 7.485, 10.521], [7.467, 5.303, 9.991], [1.996, 3.302, 12.328], [3.893, 5.561, 9.43], [3.86, 3.095, 7.966], [1.38, 1.75, 6.537], [6.755, 5.609, 5.085], [2.479, 0.291, 16.525], [4.53, 7.915, 9.265], [10.026, 8.776, 5.091], [5.055, 3.831, 5.826], [6.982, 2.561, 11.91], [8.458, 1.429, 9.976], [8.08, 2.36, 7.532], [3.717, 6.948, 10.317], [1.37, 6.923, 14.82], [0.64, 9.352, 11.943], [10.437, 7.407, 7.29], [5.067, 0.833, 11.611], [5.292, 5.45, 5.758], [2.692, 6.386, 6.109], [2.503, 0.632, 9.156], [8.342, 5.941, 8.718], [4.323, 3.27, 11.232], [9.748, 5.569, 9.563], [0.071, 2.704, 6.451], [8.96, 0.892, 5.474], [2.125, 3.879, 9.672], [4.806, 0.275, 13.134], [9.256, 3.589, 11.436], [1.099, 8.735, 10.528], [9.948, 10.167, 5.942], [8.339, 5.241, 7.277], [8.464, 3.611, 5.259], [7.353, 1.643, 8.79], [0.066, 7.881, 14.853], [4.586, 9.215, 13.23], [3.406, 1.094, 13.738], [4.161, 2.634, 6.444], [5.199, 0.071, 7.592], [8.218, 5.172, 5.658], [0.951, 0.298, 5.939], [2.693, 2.35, 5.772], [10.4, 7.28, 5.659], [2.547, 5.174, 7.202], [3.906, 0.121, 8.571], [10.205, 8.422, 9.759], [8.208, 7.57, 8.559], [5.4, 6.366, 7.125], [3.919, 6.022, 5.075], [6.625, 0.3, 8.3], [1.715, 1.569, 8.101], [2.588, 1.462, 10.531], [4.995, 1.237, 6.466], [9.597, 8.398, 8.29], [3.162, 4.442, 8.53], [3.12, 7.67, 7.003], [1.366, 6.71, 5.258], [8.881, 5.144, 10.89], [1.961, 2.731, 15.063], [1.954, 9.732, 22.92], [1.955, 6.234, 22.925], [3.476, 2.254, 18.302], [9.349, 7.759, 18.665], [1.952, 2.731, 22.921], [6.983, 9.682, 17.39], [1.808, 4.328, 18.25], [1.724, 0.979, 18.591], [2.609, 7.421, 13.975], [3.278, 6.496, 18.845], [0.396, 8.388, 17.459], [5.424, 6.581, 14.443], [4.359, 4.484, 20.911], [4.372, 6.828, 11.754], [9.608, 4.489, 20.91], [3.105, 7.982, 22.496], [8.608, 5.846, 18.569], [0.814, 9.763, 19.414], [9.612, 7.982, 20.912], [3.149, 9.905, 18.757], [3.101, 0.982, 22.494], [6.88, 0.984, 21.108], [2.002, 8.013, 18.647], [0.519, 9.732, 21.391], [5.77, 6.233, 21.396], [3.742, 4.32, 18.857], [9.993, 9.533, 15.978], [9.605, 0.988, 20.908], [1.634, 4.484, 21.106], [9.645, 9.736, 22.859], [9.643, 2.736, 22.861], [6.548, 5.96, 16.76], [9.647, 6.234, 22.867], [8.682, 9.399, 13.908], [8.492, 8.151, 16.788], [4.887, 6.91, 17.58], [6.999, 4.519, 18.264], [6.884, 4.485, 21.105], [10.342, 4.278, 16.649], [0.413, 2.473, 19.302], [0.496, 6.498, 19.251], [4.355, 0.983, 20.911], [7.206, 6.233, 22.924], [4.396, 9.734, 22.869], [8.316, 0.271, 16.058], [1.782, 4.512, 16.223], [8.35, 0.984, 22.493], [4.074, 4.884, 16.892], [4.396, 6.231, 22.864], [8.355, 7.983, 22.495], [1.639, 7.983, 21.105], [3.101, 4.481, 22.495], [7.203, 2.736, 22.922], [6.886, 7.982, 21.107], [5.766, 2.735, 21.395], [7.205, 9.732, 22.922], [9.016, 1.181, 18.806], [8.53, 9.636, 18.863], [5.767, 9.732, 21.396], [8.552, 3.196, 18.616], [7.014, 1.046, 18.316], [0.516, 2.734, 21.392], [5.633, 5.758, 19.163], [8.353, 4.484, 22.494], [1.63, 0.983, 21.104], [10.235, 4.455, 18.618], [0.518, 6.234, 21.395], [5.641, 3.138, 19.223], [5.761, 4.64, 15.238], [4.361, 7.989, 20.914], [4.393, 2.733, 22.863], [9.054, 5.906, 12.292], [1.845, 6.502, 16.352], [5.067, 0.319, 17.029], [10.07, 10.185, 13.014], [6.195, 3.252, 16.772], [4.414, 3.822, 14.145], [3.552, 8.385, 16.894], [0.007, 0.737, 17.441], [4.244, 7.486, 13.366], [2.034, 0.944, 14.945], [7.322, 10.307, 14.635], [6.465, 8.995, 15.491], [3.072, 2.931, 13.641], [9.611, 4.378, 13.699], [5.464, 1.939, 17.868], [9.294, 1.223, 12.511], [5.856, 8.424, 18.384], [0.542, 0.146, 14.504], [7.7, 4.878, 14.588], [7.581, 7.218, 14.884]]}, "structure_after_r2SCAN": {"cell_angstrom": [10.5, 10.5, 28.0], "elements": "O Si O Si O O O Si Si Si Si O O O O O O O Si O O O O O O O O Si Si O O O Si Si Si Si O O O O O Si O Si Si O O Si O O O Si Si Si O O Si O O O O O O O O O O Si Si O O Si O O O O Hf O Hf O Hf O O O O O O O Hf O O O O Hf O Hf Hf Hf Hf Hf O O O O O O O O Hf Hf O O O O O O O O Hf Hf O O Hf O Hf O O Hf O Hf O Hf O O Hf O Hf O Hf Hf O Hf O O O O O Al O O O O Al Al Al O Al Y Al O O O O Y", "tags": "11100011011101111000110011011101001011001111000111100000000100000100000112211211111112122112122122112222121111211122211212222222211211212212112211111111111111111111", "positions_angstrom": [[1.544, 5.394, 14.173], [4.208, 9.869, 16.875], [6.135, 2.52, 9.446], [8.991, 2.382, 6.178], [5.299, 9.043, 7.078], [9.316, 6.219, 5.092], [6.443, 0.725, 13.725], [8.555, 2.174, 11.416], [4.609, 7.704, 7.66], [2.649, 2.918, 10.867], [5.693, 2.295, 10.99], [1.71, 9.699, 9.272], [9.418, 9.768, 7.44], [2.216, 7.427, 10.462], [7.563, 5.367, 10.08], [2.011, 3.208, 12.317], [3.942, 5.504, 9.428], [3.86, 3.095, 7.966], [1.38, 1.75, 6.537], [6.755, 5.609, 5.085], [2.933, 0.177, 16.198], [4.564, 7.886, 9.26], [10.026, 8.776, 5.091], [5.055, 3.831, 5.826], [7.044, 2.677, 11.842], [8.445, 1.441, 9.968], [8.08, 2.36, 7.532], [3.775, 6.896, 10.297], [1.801, 6.958, 14.692], [0.878, 9.438, 11.779], [10.437, 7.407, 7.29], [5.338, 0.762, 11.372], [5.292, 5.45, 5.758], [2.692, 6.386, 6.109], [2.475, 0.567, 9.1], [8.342, 5.941, 8.718], [4.283, 3.098, 11.332], [9.806, 5.555, 9.459], [0.071, 2.704, 6.451], [8.96, 0.892, 5.474], [2.131, 3.848, 9.668], [5.153, 0.202, 12.905], [9.38, 3.607, 11.358], [1.175, 8.684, 10.405], [9.948, 10.167, 5.942], [8.339, 5.241, 7.277], [8.464, 3.611, 5.259], [7.353, 1.651, 8.773], [0.427, 7.803, 14.627], [5.01, 9.141, 12.968], [3.77, 1.041, 13.476], [4.161, 2.634, 6.444], [5.199, 0.071, 7.592], [8.218, 5.172, 5.658], [0.951, 0.298, 5.939], [2.693, 2.35, 5.772], [10.4, 7.28, 5.659], [2.547, 5.174, 7.202], [3.906, 0.121, 8.571], [10.219, 8.375, 9.76], [8.208, 7.57, 8.559], [5.4, 6.366, 7.125], [3.919, 6.022, 5.075], [6.625, 0.3, 8.3], [1.715, 1.569, 8.101], [2.522, 1.357, 10.506], [4.995, 1.237, 6.466], [9.597, 8.398, 8.29], [3.162, 4.442, 8.53], [3.12, 7.67, 7.003], [1.366, 6.71, 5.258], [9.05, 5.182, 10.862], [2.416, 2.673, 14.866], [2.499, 9.646, 22.591], [2.5, 6.148, 22.596], [4.003, 2.169, 17.993], [9.821, 7.689, 18.371], [2.497, 2.645, 22.592], [7.43, 9.623, 17.13], [2.342, 4.25, 17.941], [2.2, 0.859, 18.272], [3.052, 7.586, 13.968], [3.82, 6.416, 18.53], [0.789, 8.377, 17.15], [5.883, 6.516, 14.186], [4.904, 4.398, 20.582], [4.473, 6.707, 11.694], [10.154, 4.403, 20.581], [3.65, 7.896, 22.167], [9.124, 5.758, 18.231], [1.313, 9.687, 19.077], [10.157, 7.895, 20.582], [3.63, 9.783, 18.398], [3.646, 0.896, 22.164], [7.425, 0.898, 20.778], [2.487, 7.837, 18.155], [1.064, 9.646, 21.062], [6.315, 6.147, 21.066], [4.27, 4.249, 18.559], [10.378, 9.511, 15.72], [10.15, 0.902, 20.579], [2.179, 4.398, 20.777], [10.19, 9.65, 22.53], [10.188, 2.65, 22.532], [7.042, 5.873, 16.447], [10.192, 6.147, 22.538], [9.031, 9.335, 13.655], [8.906, 8.095, 16.519], [5.452, 6.866, 17.303], [7.524, 4.425, 17.933], [7.429, 4.399, 20.776], [10.899, 4.231, 16.289], [0.939, 2.389, 18.968], [1.01, 6.425, 18.898], [4.9, 0.897, 20.582], [7.751, 6.147, 22.595], [4.941, 9.648, 22.54], [8.695, 0.225, 15.773], [2.416, 4.488, 15.932], [8.896, 0.898, 22.164], [4.546, 4.851, 16.574], [4.941, 6.145, 22.535], [8.9, 7.897, 22.166], [2.184, 7.897, 20.776], [3.646, 4.395, 22.166], [7.748, 2.649, 22.593], [7.431, 7.896, 20.778], [6.311, 2.649, 21.066], [7.75, 9.646, 22.592], [9.495, 1.105, 18.509], [9.008, 9.577, 18.573], [6.312, 9.646, 21.067], [9.079, 3.117, 18.263], [7.472, 0.981, 18.041], [1.061, 2.648, 21.063], [6.178, 5.676, 18.852], [8.898, 4.398, 22.165], [2.175, 0.897, 20.775], [10.768, 4.373, 18.247], [1.063, 6.148, 21.066], [6.166, 3.072, 18.909], [6.228, 4.57, 14.937], [4.906, 7.903, 20.585], [4.938, 2.647, 22.534], [9.45, 5.926, 12.229], [2.238, 6.535, 16.256], [5.541, 0.25, 16.711], [10.316, 10.276, 12.823], [6.647, 3.178, 16.46], [4.704, 3.857, 13.964], [4.11, 8.294, 16.538], [0.454, 0.665, 17.118], [4.634, 7.452, 13.252], [2.41, 0.91, 14.686], [7.669, 10.227, 14.383], [6.874, 8.891, 15.246], [3.455, 2.898, 13.345], [10.183, 4.338, 13.571], [5.925, 1.863, 17.568], [9.411, 1.28, 12.442], [6.342, 8.374, 18.172], [0.88, 0.172, 14.254], [8.196, 4.769, 14.35], [8.084, 7.143, 14.585]]}, "run_times": ["melt and quench of 2 cells with the learned potential PET-MAD, 64 runs (164 atoms): 2,008 to 5,995 s each on 4 vCPUs (AMD EPYC, Intel Xeon).", "r²SCAN relaxation, 128 runs (164 atoms): 88 to 833 s each on 16 vCPUs (AMD EPYC, Intel Xeon).", "HSE06 single point, 4 runs (164 atoms): 411 to 614 s each on 16 vCPUs (AMD EPYC)."]}